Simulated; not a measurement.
{"formula": "GaAl3O6", "space_group": "R-3", "property": "point defect", "of": {"defect": "F on O's site", "site": ["O", "18f", 0.0011, 0.3114, 0.1259]}, "method": {"name": "r²SCAN supercell at one k-point, searched from several starting structures in PBEsol, corrected for its size, and set against HSE06's band edges", "program": "VASP 6.6.1, with our DFT code for the band edges and the permittivity, and pydefect 0.10.1 for the correction", "known_error": "Twenty donors' levels were 0.15 eV from measured ones on average, but the seven deeper than 0.1 eV were 0.4 off and the worst 1.4; formation energies were 0.5 eV off for Schottky and Frenkel pairs, nearly all in halides, and a like calculation of neutral oxygen vacancies was 0.8 eV off."}, "notes": ["The remaining notes are on the crystal's structure and ground state.", "The gap in r²SCAN is typically 20 to 30% too narrow, by our tests."], "caution": "Some of these results are doubtful; see the notes after them.", "structure": {"cell": {"a": 4.816, "c": 26.233}, "sites": [["Ga", "6c", 0, 0, 0.0722], ["Al", "6c", 0, 0, 0.1751], ["Al", "6c", 0, 0, 0.3246], ["Al", "6c", 0, 0, 0.4272], ["O", "18f", 0.0011, 0.3114, 0.1259], ["O", "18f", 0.0115, 0.7051, 0.3746]], "relaxed_in": "r²SCAN", "starting_structure": "an ordered model of a disordered alloy, made by putting other elements into a structure from the Materials Project or the Crystallography Open Database and relaxing it with the learned potential PET-OMat"}, "values": {"host_band_gap_eV": 6.88, "stable_charges": [1, 0], "further_charges_may_be_stable": true, "transition_levels": [{"charges": "+1/0", "above_valence_band_eV": 5.85, "below_conduction_band_eV": 1.03, "kind": "electron localised at the defect"}], "formation_energy_with_fermi_level_at_valence_band_top_eV": {"+1": -2.95, "0": 2.91, "-1": 10.3}, "formation_energy_with_fermi_level_in_mid_gap_eV": 0.49, "growth_for_these_energies": {"favours_the_defect": "most", "chemical_potentials_from_elements_at_0_K_eV": {"F": -4.08, "O": -3.36}, "in_equilibrium_with": ["the phases into which the crystal would decompose, in its place", "solid Al₂O₃ from the Materials Project", "solid AlF₃ from the Materials Project", "solid GaO from our own calculations"]}, "unpaired_electrons": {"+1": 0, "0": 1}, "capture_of_a_carrier": {"charge_before": 0, "captures": "hole", "zero_phonon_line_eV": 5.85, "relaxation_energy_eV": 1.73, "mean_phonon_energy_meV": 75, "huang_rhys_factor": 23.1, "classical_barrier_to_nonradiative_capture_eV": 2.45, "emission_peak_if_radiative_eV": 4.12, "emission_width_at_300_K_eV": 0.9}}, "ground_state": {"method": "r²SCAN", "program": "our DFT code", "energy_above_hull_meV_per_atom": 13, "magnetic_order": "none"}, "notes_on_the_results": {"notes": ["Charges from +1 to −1 were calculated, in a supercell of 80 atoms whose images lie 9.6 Å apart. There, at one mean-value k-point, away from Γ, VASP relaxed ten defect structures with PBEsol, and then, with r²SCAN, the best at each charge that the defect held. A relaxation stops, often at its first step in the second functional, once it is predicted to gain under 4 meV more in the first or 8 meV in the second, and that gain is counted. One that runs out of steps may have up to 50 meV left. The size correction (after Kumagai and Oba) uses a static permittivity of 10.0 to 12.8 by axis. Of two sites it is on the one that is lowest at a charge of +1, by 0.18 eV in PBEsol. Its other charges were started only there, and on another site its levels may differ.", "Aligned by the mean electrostatic potential, HSE06's valence-band top lies 0.87 eV below r²SCAN's, and its conduction-band bottom 0.18 eV above r²SCAN's, whose gap is 5.83 eV with the supercell's settings. Unless it is said below, a deep level stays put while those edges move, so its depth changes by that edge's shift.", "At the level (+1/0) the electron is localised on a single Ga (one with 5 O neighbours). Its energy is taken from the orbital that it fills, in the distorted cell with that orbital empty, since r²SCAN would spread it out, and moves with the conduction-band bottom from r²SCAN to HSE06. It isn't known whether the defect can turn negative, since no starting structure put a second electron into the first one's distortion.", "At a charge of +1, it has 3 Al at 1.95 to 2.18 Å and 1 Ga at 2.25 Å, where O had 3 Al at 1.86 to 1.98 Å and 1 Ga at 2.06 Å. At a charge of 0 the defect has the localised electron. 49% of its orbital is on one Ga, with 35% in all on four O nearby. The Ga's 5 bonds to O, of 1.86 to 2.06 Å, lengthen by between 0.05 and 0.22 Å.", "These energies put the crystal 13 meV per atom above its competing phases of other formulas, which is within the functional's error, so it is taken as level with them, which narrows the chemical potentials' range or fixes them.", "At a charge of 0 the defect can capture a hole from the valence-band top, which frees 5.85 eV. The atoms then move, by 2.0 amu^½ Å in mass-weighted distance, and give 1.73 eV to phonons, so the emission peaks at 4.12 eV. Of that relaxation, 0.43 eV is the correction for the cell's size, mostly for the ions' polarisation beyond it. The motion and its forces are only those within the cell. By the forces that set off that motion, the phonons' mean energy is 75 meV, and so the Huang–Rhys factor is 23. That makes the band 0.85 eV wide at half its height in the cold, and 0.90 eV at 300 K. The two states' parabolas cross 2.5 eV up, which is the classical barrier to capture without light. Any error in HSE06's gap passes into these energies. Stiff modes rule the phonons' mean energy, so the Huang–Rhys factor is a lower bound. The hole is taken from its band's edge, though by this method it first traps itself in this crystal, by 0.88 eV, which would lower the zero-phonon line by as much. In our tests in GaN, this method's emission peaks were 0.15 to 0.9 eV too low.", "By this method an electron also traps itself in the perfect crystal, by perhaps 0.16 eV, so no more than the rest of its depth binds it to the defect.", "F₂ and O₂ are taken as no richer than at 1000 K and 1 bar, and all else is at 0 K. With the Fermi level less than 2.95 eV above the valence-band top its energy is below zero, so it would form until it had pushed the Fermi level back.", "Only the nearest neighbours are listed, so longer bonds may be left out. HSE06 often makes so wide a gap too narrow, by a few tenths of an eV or, in the widest, by over 2 eV, so levels may lie further from one edge or both than is given, and one just inside the true gap may be missed. The edges' error also passes into the formation energies of charged states, and of those with a shallow or localised carrier."]}, "run_times": {"this_property": ["Our DFT code, r²SCAN single point (20 atoms, 50 k-points): 4 s on 4 vCPUs (AMD EPYC 9R45).", "Our DFT code, HSE06 single point with band energies (20 atoms, 32 k-points, bands at 1 k-point): 32 s on 16 vCPUs (AMD EPYC).", "Our DFT code, r²SCAN single point with band energies (20 atoms, 108 k-points, bands at 4 k-points): 10 s on 4 vCPUs (AMD EPYC).", "Our DFT code, r²SCAN DFPT Γ-point phonons, permittivity and Born charges with their ground state (20 atoms, 50 k-points, 50-point k-mesh for the density and further k-points of its own for the field's response): 23 s on 16 vCPUs (AMD EPYC).", "pydefect, finite-size charge corrections, 12 runs: 2 to 3 s each on 4 vCPUs, summing to 25 s.", "Its runs, timed or not, include those on the perfect crystal, and any on an element, but not those behind its hull of competing phases."]}}